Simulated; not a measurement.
{"formula": "BeAlSiO4(OH)", "space_group": "P2_1/c", "property": "relaxed structure and ground state", "method": {"name": "RPBE", "program": "dft", "in_general": "The crystal is relaxed with density functional theory in a plane-wave PAW code, using RPBE, a GGA functional, with spin. DFT starts from a learned potential's guess (PET-MAD or PET-OMat) where that lies near the starting structure, and from the starting structure too where the guess goes far. A few collinear magnetic orders are tried wherever a moment survives, and the relaxation keeps the starting symmetry unless such an order lowers it. All this is at 0 K, for perfectly ordered crystals, without zero-point energy, spin–orbit coupling, a Hubbard U or long-range dispersion forces."}, "values": {"volume_Å3_per_atom": 9.19, "density_g_per_cm3": 2.91, "formation_energy_eV_per_atom": -2.375, "band_gap_eV": 5.39, "least_direct_gap_eV": 5.52, "magnetic_order": "none"}, "structure": {"cell": {"a": 4.724, "b": 14.631, "c": 4.867, "beta": 100.5}, "sites": [["Be", "4e", 0.0443, 0.1988, 0.3252], ["Al", "4e", 0.4568, 0.5552, 0.2498], ["H", "4e", 0.5095, 0.2025, 0.4729], ["Si", "4e", 0.0369, 0.6006, 0.677], ["O", "4e", 0.0216, 0.6997, 0.8428], ["O", "4e", 0.1525, 0.6241, 0.3814], ["O", "4e", 0.2653, 0.5339, 0.8821], ["O", "4e", 0.2855, 0.0521, 0.9002], ["O", "4e", 0.3767, 0.1671, 0.3379]], "relaxed_in": "RPBE", "starting_structure": "a measured one from the Crystallography Open Database", "before_relaxation": {"space_group": "P2_1/c", "cell": {"a": 4.634, "b": 14.322, "c": 4.78, "beta": 100.31}, "sites": [["Be", "4e", 0.0429, 0.1994, 0.3259], ["Al", "4e", 0.4571, 0.5553, 0.2488], ["H", "4e", 0.489, 0.198, 0.437], ["Si", "4e", 0.0364, 0.6003, 0.6775], ["O", "4e", 0.0248, 0.6998, 0.8431], ["O", "4e", 0.1521, 0.623, 0.38], ["O", "4e", 0.263, 0.5324, 0.8818], ["O", "4e", 0.2887, 0.0531, 0.8994], ["O", "4e", 0.3794, 0.168, 0.3404]]}}, "measured": ["Measured at an unlisted temperature: a = 4.634 Å, b = 14.322 Å, c = 4.780 Å and β = 100.31° (Hazen et al., American Mineralogist 71, 977, 1986; COD 9001014). The relaxed volume is 6.0% larger. In the measured cell, the relaxed fractional coordinates put every atom but H within 0.03 Å of its measured place, and every H within 0.20 Å. A measured place of H is often rough, above all where it was found with X-rays, which hardly see H and put it too near the atom that it is bonded to."], "notes_on_the_results": {"notes": ["Relaxed BeAlSiO₄(OH): space group P2_1/c, 36 atoms in the primitive cell, 9.19 Å³ per atom, 2.91 g/cm³", "Neighbours: Be has 4 O (1 at 1.63, 1 at 1.65 and 2 at 1.70 Å) [BeO₄ tetrahedron, angles 105 to 114°]. Al has 6 O at 1.88 to 2.04 Å [AlO₆ octahedron, angles 80 to 99°]. H has 1 O at 0.97 Å, and faces 1 O at 2.23 Å (O–H···O 137°). Si has 4 O (1 at 1.65, 2 at 1.66 and 1 at 1.67 Å) [SiO₄ tetrahedron]. O1 has 1 Si at 1.67 Å and 2 Be at 1.70 Å. O2 has 1 Be at 1.65 Å, 1 Si at 1.66 Å and 1 Al at 1.96 Å. O3 and O4 have 1 Si at 1.65 to 1.66 Å and 2 Al at 1.88 to 2.04 Å. O5 has 1 H at 0.97 Å, 1 Be at 1.63 Å and 1 Al at 1.90 Å. The shortest Be–Si distance is 2.80 Å, Be–Be 2.86 Å, Al–Al 2.89 Å, Be–Al 3.14 Å, Al–Si 3.18 Å and Si–Si 3.40 Å.", "DFT ends in this structure both from the starting structure and from a learned potential's guess.", "Formation energy: −2.375 eV per atom, from hcp Be (space group P6_3/mmc), fcc Al (space group Fm-3m), H₂ molecules, Si (space group Fd-3m) and O₂ molecules.", "Magnetism: no moments survive from a start with parallel spins.", "Band gap (RPBE): 5.39 eV, indirect, from the zone-boundary point k = (0, 0, 0.5) to Γ. The least direct gap is 5.52 eV, at Γ. Here k is in the reciprocal axes of the conventional cell."]}, "run_times": {"this_calculation": ["The learned potential PET-MAD, first guess at the structure, which DFT may not use (36 atoms): 20 s on 4 vCPUs (AMD EPYC).", "RPBE single point, 2 runs (36 atoms, 30 k-points, spin-polarised): 30 s each on 4 vCPUs (Intel Xeon).", "RPBE single point (36 atoms, 120 k-points): 7 s on 16 vCPUs (AMD EPYC).", "RPBE relaxation, 2 runs (36 atoms, 7 steps): 8 s (24 k-points) and 10 s (30 k-points) on 16 vCPUs (AMD EPYC).", "RPBE single point with band energies (36 atoms, 30 k-points, bands at 82 k-points): 11 s on 16 vCPUs (AMD EPYC).", "RPBE single point with band energies (36 atoms, 30 k-points, bands at 20 k-points): 16 s on 4 vCPUs (Intel Xeon).", "Together these used 16 vCPU-minutes."]}}